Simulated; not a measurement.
{"material": "amorphous SiO₂/largely crystalline HfO₂ with an oxide layer of 50% Pr and 50% Ti, at 3.6×10¹⁴ cations/cm²", "family": "thinner and thicker dipole layers between amorphous silica and largely crystalline hafnia", "design": {"dopant": "Pr", "codopant": "Ti", "share": 50, "cations": 4}, "added_cations_1e14_per_cm2": {"Pr": 1.81, "Ti": 1.81}, "method": "Learned potentials made this structure. NEP89 quenched the two films, and PET-MAD relaxed them, and then, with every mass set to 25 u, melted the middle of the stack at 5000 K, held it at 3200 K for 4.5 ps, cooled it to 1400 K in 9 ps and then to 100 K, and relaxed it. r²SCAN in our DFT code at 500 eV (PAW, Γ point, dipole correction) then relaxed it for up to 12 steps, towards 0.12 eV/Å. Atoms tagged 0 stayed where the potentials put them, and those tagged 2 moved as one body. The undoped stacks' and crystalline oxides' values were calculated beforehand in our DFT code, with the same PAW files. A threshold shift is the vacuum step of a blank, which is the same stack with a layer of HfO₂, less this stack's. The learned potential is poor for open 4f shells, so it melted La in place of Pr, and only the DFT relaxation tells the two apart. There Pr is trivalent, with its 4f electrons held in the core, so their levels are left out of the gap. The blank's layer has as many cations as this one. What HSE06 adds to the blank is taken from a blank with eight. No cell was tested for whether bonds still join the silica to the hafnia.", "check_against_measurements": "At this dose the method failed its check. With La, Al and Y, mean shifts from the blank were 0.165 V off, where predicting no shift gives 0.166, though the three came out in the measured order. From the stack with no layer, which wasn't the check's zero, they were 0.05 V off. The measured values were interpolated or scaled from other doses, and the other elements and quantities are unchecked at this one. No measured shift was compared for Pr. Measured with Ti alone, in other stacks: about +0.25 V for 1 nm of its oxide (Maeng et al., Applied Physics Letters 96, 082905, 2010).", "limits": "There is no silicon channel, gate metal or fixed charge, and the layer was put at the interface by hand. The potentials have no explicit long-range electrostatics. PET-MAD's energies favour large dipoles more than r²SCAN's do, so it probably exaggerates differences between layers. The slab's free faces can set its gap. The melt's height is fixed by an assumed volume for each oxide, which the added thickness mostly repeats.", "note": "This is one small glass. Its step scatters from glass to glass by 0.6 to 1.2 V, depending on the layer, so only the mean of many is a prediction. A state's shares are as our DFT code divides it among the atoms, and another division would give other shares.", "caution": "Some of these results are doubtful; see the notes after them.", "zero_of_the_shifts": "The blank only adds HfO₂ to HfO₂, which should shift nothing, yet its vacuum step lies 0.21 ± 0.05 V from that of the stack with no layer, for an unknown cause. So the zero of these shifts is unsure by about that much, and those from the blank were mostly more negative than the measured ones.", "threshold_shift_of_all_cells_V": {"mean": -0.266, "standard_error": 0.067, "cells": 128, "mean_from_the_stack_with_no_layer": -0.053}, "r2SCAN": {"vacuum_step_hafnia_less_silica_eV": -0.927, "slab_gap_eV": 3.293, "highest_filled_state_shares": {"Si": 0.0, "O": 0.95, "Hf": 0.05, "Ti": 0.0, "Pr": 0.0}, "lowest_empty_state_shares": {"Si": 0.0, "O": 0.19, "Hf": 0.03, "Ti": 0.78, "Pr": 0.0}, "threshold_shift_V": -0.393, "largest_force_left_eV_per_angstrom": 0.05, "dopants": {"Pr": {"effective_coordination_number": 4.64, "oxygen_bond_angstrom": 2.367, "share_of_its_oxygens_on_Si": 0.55, "share_of_its_oxygens_on_Hf": 0.64}, "Ti": {"effective_coordination_number": 4.39, "oxygen_bond_angstrom": 1.871, "share_of_its_oxygens_on_Si": 0.25, "share_of_its_oxygens_on_Hf": 0.62}}, "Si_O_Si_bridges": 42, "oxygens_on_one_Si": 12, "O_O_bonds": 0}, "structure_from_the_learned_potentials": {"cell_angstrom": [10.5, 10.5, 28.0], "elements": "Si Si O O O O Si Si O Si Si Si O O Si O O O O O Si Si Si O Si Si O O Si Si O Si O O O O O Si Si O O O O O O O O O O O Si O Si O O O Si O O O Si O O O O O O O O Si Si O O O O O Hf Hf Hf O O O Hf O O O O O Hf O Hf O Hf O O O O Hf O O Hf O Hf Hf Hf O O Hf Hf O Hf O O O O O Hf O O O O O Hf Hf Hf O Hf O Hf O O O O O O Hf O O O O O Hf O Hf O Ti O O O Pr O Pr O O Ti", "tags": "11101110100010000010101010011111000100001110011001001010010111100110010111211111121212222121212112221222111211222212111221212112221111222222112111111111111", "positions_angstrom": [[2.665, 5.161, 14.854], [8.118, 1.104, 9.235], [1.718, 5.605, 9.589], [2.651, 1.291, 7.245], [9.222, 6.918, 11.431], [4.434, 8.83, 13.627], [3.06, 9.22, 12.809], [8.625, 1.405, 6.136], [9.902, 1.721, 16.948], [2.862, 2.906, 7.176], [1.826, 6.92, 8.528], [10.411, 3.842, 6.086], [2.448, 0.131, 13.39], [6.499, 3.457, 7.409], [7.624, 4.631, 7.453], [4.256, 3.054, 6.254], [7.015, 5.874, 6.629], [8.949, 10.359, 5.713], [4.006, 6.066, 14.976], [7.37, 8.236, 5.587], [1.041, 0.935, 13.423], [3.783, 0.12, 7.283], [2.042, 3.971, 9.713], [3.461, 9.398, 6.251], [9.138, 9.339, 13.792], [7.291, 8.768, 8.794], [8.755, 1.414, 7.779], [2.247, 4.772, 13.344], [5.96, 5.402, 12.242], [7.591, 3.957, 10.334], [6.491, 4.539, 13.522], [3.488, 4.137, 12.459], [2.096, 7.242, 5.382], [6.136, 8.044, 7.903], [7.091, 1.838, 5.649], [0.774, 2.932, 9.683], [9.135, 4.276, 6.999], [0.604, 6.722, 5.87], [6.324, 7.329, 6.44], [3.176, 3.6, 8.634], [3.395, 9.479, 11.226], [1.043, 1.947, 14.697], [7.37, 2.406, 9.841], [7.843, 4.937, 9.017], [9.776, 2.42, 5.504], [7.296, 8.088, 10.21], [1.744, 8.242, 9.484], [1.421, 3.504, 6.669], [3.222, 7.095, 7.705], [6.193, 4.566, 10.88], [3.409, 7.758, 6.227], [8.639, 8.682, 7.834], [7.877, 7.721, 11.658], [4.869, 7.239, 5.718], [8.132, 9.068, 12.545], [10.0, 7.893, 5.605], [8.78, 8.806, 6.186], [1.514, 0.344, 9.903], [7.026, 10.352, 9.041], [6.695, 6.834, 12.355], [0.477, 1.478, 10.445], [4.206, 2.977, 13.246], [8.582, 3.969, 11.632], [5.224, 0.85, 7.058], [3.758, 9.966, 8.744], [4.351, 5.508, 12.243], [2.732, 3.731, 11.12], [0.204, 5.249, 5.249], [0.657, 6.54, 7.487], [2.601, 9.642, 9.844], [5.748, 2.313, 6.537], [9.468, 0.921, 10.168], [0.709, 2.561, 19.028], [6.199, 2.503, 19.177], [7.864, 2.51, 22.746], [7.932, 2.422, 14.691], [8.453, 4.114, 13.701], [4.913, 4.022, 18.541], [5.081, 7.962, 18.546], [0.75, 6.01, 19.128], [2.007, 8.025, 12.877], [2.614, 6.014, 22.739], [9.728, 7.9, 18.526], [10.305, 2.513, 22.688], [0.522, 4.369, 17.019], [7.866, 6.008, 22.741], [2.607, 9.514, 22.743], [10.259, 7.765, 20.732], [9.01, 7.762, 22.318], [6.254, 9.51, 19.087], [6.423, 9.51, 21.218], [2.917, 8.741, 15.85], [9.011, 0.759, 22.32], [3.155, 4.773, 18.392], [7.536, 4.256, 20.929], [8.634, 7.313, 16.833], [6.38, 1.034, 16.728], [3.757, 0.761, 22.319], [5.009, 0.76, 20.734], [7.539, 0.757, 20.932], [8.236, 1.047, 16.074], [5.01, 7.759, 20.732], [3.757, 7.763, 22.316], [3.76, 4.262, 22.32], [0.02, 0.611, 18.606], [5.562, 7.828, 16.572], [10.119, 5.218, 13.789], [1.174, 6.015, 21.212], [7.456, 5.641, 17.325], [4.089, 2.285, 17.65], [6.424, 6.009, 21.217], [7.538, 7.761, 20.93], [5.009, 4.26, 20.735], [10.261, 0.761, 20.733], [1.026, 9.378, 19.082], [10.306, 6.014, 22.686], [1.414, 2.515, 16.552], [0.773, 1.742, 12.021], [9.856, 7.924, 14.119], [2.287, 7.765, 20.924], [2.289, 0.764, 20.927], [0.624, 7.723, 17.097], [6.423, 2.507, 21.219], [9.951, 6.516, 15.438], [1.171, 9.514, 21.213], [3.898, 9.856, 18.193], [5.321, 0.839, 18.446], [10.302, 9.514, 22.688], [1.174, 2.513, 21.215], [2.612, 2.514, 22.744], [8.246, 3.884, 17.81], [8.332, 9.91, 15.058], [8.769, 6.079, 18.926], [9.062, 9.833, 18.206], [5.048, 9.51, 22.686], [9.011, 4.258, 22.316], [5.054, 2.51, 22.692], [5.056, 6.014, 22.692], [7.859, 9.51, 22.751], [2.288, 4.263, 20.929], [8.272, 5.284, 15.435], [9.912, 4.306, 18.713], [10.26, 4.259, 20.73], [1.949, 6.03, 17.583], [1.534, 6.107, 15.49], [2.324, 9.261, 17.506], [2.854, 3.798, 15.713], [10.288, 10.419, 13.474], [5.983, 6.075, 18.91], [5.287, 2.916, 15.23], [1.64, 0.544, 17.239], [0.728, 6.428, 12.077], [3.129, 7.528, 18.198], [5.77, 4.499, 16.802], [4.348, 7.884, 15.197]]}, "structure_after_r2SCAN": {"cell_angstrom": [10.5, 10.5, 28.0], "elements": "Si Si O O O O Si Si O Si Si Si O O Si O O O O O Si Si Si O Si Si O O Si Si O Si O O O O O Si Si O O O O O O O O O O O Si O Si O O O Si O O O Si O O O O O O O O Si Si O O O O O Hf Hf Hf O O O Hf O O O O O Hf O Hf O Hf O O O O Hf O O Hf O Hf Hf Hf O O Hf Hf O Hf O O O O O Hf O O O O O Hf Hf Hf O Hf O Hf O O O O O O Hf O O O O O Hf O Hf O Ti O O O Pr O Pr O O Ti", "tags": "11101110100010000010101010011111000100001110011001001010010111100110010111211111121212222121212112221222111211222212111221212112221111222222112111111111111", "positions_angstrom": [[2.422, 5.153, 14.876], [8.115, 1.104, 9.233], [1.711, 5.606, 9.596], [2.651, 1.291, 7.245], [9.145, 6.957, 11.355], [4.232, 8.809, 13.695], [2.899, 9.134, 12.782], [8.625, 1.405, 6.136], [9.654, 1.735, 16.926], [2.862, 2.906, 7.176], [1.826, 6.92, 8.528], [10.411, 3.842, 6.086], [2.245, 0.03, 13.334], [6.499, 3.457, 7.409], [7.624, 4.631, 7.453], [4.256, 3.054, 6.254], [7.015, 5.874, 6.629], [8.949, 10.359, 5.713], [3.738, 6.084, 15.003], [7.37, 8.236, 5.587], [0.884, 0.893, 13.402], [3.783, 0.12, 7.283], [2.033, 3.964, 9.71], [3.461, 9.398, 6.251], [8.96, 9.333, 13.737], [7.291, 8.768, 8.794], [8.755, 1.414, 7.779], [2.093, 4.751, 13.344], [5.877, 5.329, 12.239], [7.55, 3.956, 10.342], [6.358, 4.44, 13.524], [3.371, 4.1, 12.514], [2.096, 7.242, 5.382], [6.136, 8.044, 7.903], [7.091, 1.838, 5.649], [0.758, 2.929, 9.662], [9.135, 4.276, 6.999], [0.604, 6.722, 5.87], [6.324, 7.329, 6.44], [3.176, 3.6, 8.634], [3.346, 9.404, 11.229], [0.901, 1.852, 14.717], [7.368, 2.408, 9.825], [7.843, 4.937, 9.017], [9.776, 2.42, 5.504], [7.18, 8.058, 10.188], [1.714, 8.27, 9.426], [1.421, 3.504, 6.669], [3.222, 7.095, 7.705], [6.12, 4.527, 10.855], [3.409, 7.758, 6.227], [8.639, 8.682, 7.834], [7.77, 7.684, 11.626], [4.869, 7.239, 5.718], [7.958, 9.051, 12.498], [10.0, 7.893, 5.605], [8.78, 8.806, 6.186], [1.527, 0.359, 9.933], [7.026, 10.352, 9.041], [6.645, 6.744, 12.348], [0.462, 1.48, 10.442], [4.022, 2.919, 13.32], [8.482, 3.951, 11.688], [5.224, 0.85, 7.058], [3.758, 9.966, 8.744], [4.271, 5.443, 12.288], [2.672, 3.715, 11.135], [0.204, 5.249, 5.249], [0.657, 6.54, 7.487], [2.59, 9.636, 9.836], [5.748, 2.313, 6.537], [9.465, 0.904, 10.152], [0.3, 2.545, 19.099], [5.721, 2.464, 19.195], [7.362, 2.482, 22.775], [7.674, 2.342, 14.862], [8.276, 3.984, 13.796], [4.544, 4.023, 18.55], [4.668, 7.921, 18.594], [0.349, 5.979, 19.14], [1.877, 7.912, 12.813], [2.112, 5.986, 22.768], [9.325, 7.904, 18.467], [9.803, 2.484, 22.718], [0.21, 4.305, 17.046], [7.364, 5.98, 22.77], [2.105, 9.485, 22.772], [9.757, 7.737, 20.761], [8.508, 7.733, 22.347], [5.836, 9.479, 19.121], [5.921, 9.481, 21.247], [2.578, 8.762, 15.872], [8.509, 0.73, 22.35], [2.742, 4.655, 18.443], [7.034, 4.228, 20.958], [8.275, 7.336, 16.78], [6.05, 0.947, 16.778], [3.255, 0.733, 22.348], [4.507, 0.732, 20.763], [7.036, 0.729, 20.961], [7.972, 0.853, 16.235], [4.508, 7.731, 20.761], [3.255, 7.734, 22.344], [3.258, 4.234, 22.349], [-0.327, 0.632, 18.603], [5.232, 7.799, 16.652], [9.893, 5.179, 13.831], [0.672, 5.986, 21.241], [7.104, 5.628, 17.294], [3.693, 2.224, 17.563], [5.922, 5.98, 21.246], [7.035, 7.733, 20.959], [4.507, 4.232, 20.764], [9.759, 0.733, 20.762], [0.53, 9.322, 19.085], [9.804, 5.985, 22.715], [1.209, 2.476, 16.573], [0.686, 1.764, 12.027], [9.661, 7.916, 14.108], [1.785, 7.737, 20.953], [1.787, 0.736, 20.956], [0.265, 7.662, 17.093], [5.921, 2.479, 21.248], [9.67, 6.51, 15.434], [0.669, 9.486, 21.242], [3.481, 9.785, 18.28], [4.896, 0.795, 18.437], [9.799, 9.486, 22.717], [0.672, 2.485, 21.244], [2.11, 2.485, 22.773], [7.856, 3.866, 17.859], [8.131, 9.904, 14.991], [8.387, 6.097, 18.88], [8.674, 9.951, 17.983], [4.546, 9.481, 22.715], [8.509, 4.23, 22.345], [4.552, 2.481, 22.721], [4.554, 5.985, 22.721], [7.357, 9.482, 22.78], [1.786, 4.235, 20.958], [8.028, 5.218, 15.471], [9.541, 4.28, 18.717], [9.758, 4.231, 20.759], [1.578, 5.931, 17.613], [1.259, 6.076, 15.498], [1.931, 9.189, 17.524], [2.593, 3.807, 15.744], [10.1, 10.412, 13.391], [5.567, 6.018, 18.944], [5.154, 2.816, 15.286], [1.322, 0.502, 17.316], [0.564, 6.282, 12.09], [2.739, 7.454, 18.207], [5.415, 4.501, 16.811], [4.039, 7.885, 15.258]]}, "notes_on_the_results": {"known_limit": "Where our DFT code holds a lanthanide's 4f shell in the core, it uses pslibrary's PAW files with an added f projector. That projector was set by agreement with VASP, so a repeat in VASP isn't wholly independent. "}, "run_times": ["melt and quench of 2 cells with the learned potential PET-MAD, 64 runs (155 atoms): 2,982 to 7,378 s each on 4 vCPUs (AMD EPYC, Intel Xeon).", "r²SCAN relaxation in our DFT code, 128 runs (155 atoms): 131 to 1,157 s each on 16 vCPUs (AMD EPYC, Intel Xeon).", "HSE06 single point in our DFT code, 4 runs (155 atoms): 582 to 663 s each on 16 vCPUs (AMD EPYC)."]}